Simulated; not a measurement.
{"formula": "Mg6InGa", "space_group": "P4/mmm", "property": "orbital make-up of the electronic states", "method": {"name": "r²SCAN, with Löwdin's projections of the states", "program": "our DFT code", "known_error": "In our tests on 61 crystals, our DFT code and VASP agreed within 0.05 eV on a centre and 1 point on a share nine times in ten, but another choice of orbitals often changes a share by 10 to 60% of itself, and typically moves a centre by 0.1 eV, or by 0.3 for an early metal's d and 0.7 for a metal's p."}, "notes": ["Our DFT code projects the states on free atoms' orbitals, made orthogonal by Löwdin's method, and our own script averages over energy, so counts and shares are approximate.", "A shell's centre is the mean energy of the middle 80% of its filled states, over all its element's atoms, and its marks are the means around their 10% and 90% points. Its count includes its share of the bonds, so a formally empty shell has one too.", "Energies are from the Fermi level, and states are counted down to −17 eV. A shell may have gaps between its marks, so its centre is a mean and needn't be a level. Weight in a distant band can pull a mark far out, and the centre too.", "Densities of states are of both spins, and are converged to about 5%, except beside narrow peaks and in dips. Those at the Fermi level are averaged over about 0.1 eV, so beside a steep edge they take in its tail.", "These states are calculated without spin–orbit coupling, which would split In 5p."], "caution": "Some of these results are doubtful; see the notes after them.", "structure": {"cell": {"a": 4.392, "c": 8.772}, "sites": [["Mg", "1a", 0, 0, 0], ["Mg", "1b", 0, 0, 0.5], ["Mg", "4i", 0, 0.5, 0.259], ["In", "1c", 0.5, 0.5, 0], ["Ga", "1d", 0.5, 0.5, 0.5]], "relaxed_in": "r²SCAN", "starting_structure": "a calculated one from the Alexandria database"}, "values": {"filled_shells": {"In 5s": {"electrons_per_atom": 1.7, "centre_eV": -5.61, "lower_mark_eV": -7.7, "upper_mark_eV": -1.9}, "In 5p": {"electrons_per_atom": 3.5, "centre_eV": -2.5, "lower_mark_eV": -5.3, "upper_mark_eV": -0.5}, "Ga 4s": {"electrons_per_atom": 1.7, "centre_eV": -6.09, "lower_mark_eV": -8.0, "upper_mark_eV": -2.3}, "Ga 4p": {"electrons_per_atom": 3.5, "centre_eV": -2.43, "lower_mark_eV": -5.1, "upper_mark_eV": -0.5}}, "states_at_the_fermi_level_per_eV_per_atom": 0.38, "mean_states_per_eV_per_atom_in_ranges_from_the_fermi_level": {"−1.5 to 0 eV": 0.37, "−0.3 to 0 eV": 0.37, "0 to 0.3 eV": 0.38, "0 to 1.5 eV": 0.35}, "shares_at_the_fermi_level_percent": {"Ga 4p": 22, "In 5p": 21, "In 5s": 2, "Ga 4s": 2, "the rest": 53}, "states_at_the_fermi_level_per_eV_per_atom_of_its_element": {"In 5s": 0.061, "In 5p": 0.65, "Ga 4s": 0.053, "Ga 4p": 0.66}}, "ground_state": {"method": "r²SCAN", "program": "our DFT code", "energy_above_hull_meV_per_atom": 21, "magnetic_order": "none"}, "notes_on_the_results": {"notes": ["Within 1.5 eV of the Fermi level the density of states, per eV and atom and averaged over about 0.1 eV, is highest (0.40) at +0.25 eV. Within 1.5 eV of the Fermi level it is lowest (0.27) at +1.35 eV.", "The rest of the states lies in shells that aren't named, such as most elements' outer s, or in no orbital, as between the atoms. At the Fermi level it is so large that the named shells are a poor description. Most metals' empty p shells aren't projected on, so their neighbours' counts and shares take in part of that weight."]}, "run_times": {"this_property": ["Our DFT code, r²SCAN single point with density of states (8 atoms, 256 k-points, 1,800-point k-mesh for the density of states): 11 s on 16 vCPUs (AMD EPYC)."]}}